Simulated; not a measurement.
{"formula": "Li2CaNiF6", "space_group": "R3", "property": "electric field gradients and quadrupole couplings", "method": {"name": "r²SCAN+U (U = 2.4 eV on Ni)", "program": "our DFT code", "known_error": "In our tests on 74 crystals, none a known magnet or with a U, 83 quadrupole couplings lay typically 10% from the measured ones, but small ones can be far off, and in four salts with nearly degenerate d orbitals Fe's Mössbauer splittings were mostly 1.6 to 3 times too large."}, "notes": ["The gradients are for atoms at rest. Vzz is the tensor's principal value of largest size. A coupling is the size of eQVzz/h, for the isotope's tabulated quadrupole moment Q (Stone, IAEA, INDC(NDS)-0833, 2021). A site's number counts its element's sites in the structure's order.", "The gradient at Ni is less sure than the known error says. In our repeats of gradients over 0.3 × 10²¹ V/m² that passed our other checks, our DFT code's and VASP's sizes differed by over a quarter at 17 of 48 sites of Ni and 12 of 44 of Ir, against 4% of all others.", "The gradients are those of the magnetic state, whose order, uneven filling of the orbitals or slight distortion can give a site a gradient or an asymmetry that the structure's symmetry forbids. Where it makes a site's atoms differ, the largest is given. An NQR line leaves out the hyperfine field of that order, which would split it.", "The remaining notes are on the crystal's structure and ground state.", "In our tests on five chlorides and bromides, the gap in r²SCAN with a U was up to 1.5 eV too narrow. We have tested no fluoride, whose gap may be several eV too narrow.", "r²SCAN+U can choose the wrong magnetic order, or give one to a crystal that really has none."], "caution": "The crystal's structure or ground state is in some doubt; see the notes after the results.", "values": {"sites": {"Li1": {"Vzz_1e21_V_per_m2": 0.084, "asymmetry": 0.0, "Vzz_axis": "along c", "isotope": "7Li", "quadrupole_coupling_size_MHz": 0.082, "highest_NQR_line_MHz": 0.041}, "Li2": {"Vzz_1e21_V_per_m2": 0.048, "asymmetry": 0.0, "Vzz_axis": "along c", "isotope": "7Li", "quadrupole_coupling_size_MHz": 0.047, "highest_NQR_line_MHz": 0.023}, "Ca": {"Vzz_1e21_V_per_m2": 1.59, "asymmetry": 0.0, "isotope": "43Ca", "quadrupole_coupling_size_MHz": 1.57, "highest_NQR_line_MHz": 0.336}, "Ni": {"Vzz_1e21_V_per_m2": 0.067, "asymmetry": 0.0, "isotope": "61Ni", "quadrupole_coupling_size_MHz": 0.264, "highest_NQR_line_MHz": 0.132}, "F1": {"Vzz_1e21_V_per_m2": 5.61, "asymmetry": 0.38}, "F2": {"Vzz_1e21_V_per_m2": 4.12, "asymmetry": 0.42}}}, "structure": {"cell": {"a": 5.212, "c": 14.189}, "sites": [["Li", "3a", 0, 0, 0], ["Li", "3a", 0, 0, 0.4896], ["Ca", "3a", 0, 0, 0.2106], ["Ni", "3a", 0, 0, 0.6987], ["F", "9b", 0.0088, 0.3446, 0.7675], ["F", "9b", 0.0194, 0.6235, 0.2738]], "relaxed_in": "r²SCAN+U (U = 2.4 eV on Ni)", "starting_structure": "a calculated one from the Alexandria database"}, "ground_state": {"method": "r²SCAN+U", "program": "our DFT code", "energy_above_hull_meV_per_atom": 56, "magnetic_order": "ferromagnetic", "kind_of_order_is_decided_in_this_method": false}, "notes_on_the_results": {"notes": ["The remaining notes are on the crystal's structure and ground state.", "The magnetic order is undecided, since the lowest states are too close to rank with confidence."]}, "run_times": {"this_property": ["Our DFT code, r²SCAN+U single point with electric field gradients (10 atoms, 8×8×8 k-mesh, spin-polarised): 30 s on 16 vCPUs (Intel Xeon)."]}}